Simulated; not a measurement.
{"material": "P-3m1 Ta₂C(0001) on P-3m1 Sb₂Te(0001)", "family": "joints between two conductors", "design": {"substrate": "Sb2Te", "film": "Ta2C", "fit": 1}, "method": "One abrupt interface between two stoichiometric slabs in vacuum, at 0 K, with the film strained to the substrate. Each crystal was relaxed beforehand in r²SCAN+rVV10 in VASP. The learned potential PET-MAD ranked its faces and endings, and with D3 chose the arrangement, and but for a ferromagnet set the film's thinning and inner displacements and each slab's far face, which DFT holds as they are. r²SCAN+rVV10 in our DFT code (PAW, 480 eV, dipole correction) relaxed up to 6 Å on each side of the interface, and the same atoms of each slab alone, for up to three pairs of endings. The values are those of the pair with the highest work of separation less what its two cuts cost in the potential.", "check_against_measurements": {"summary": "The works were compared with published values for 30 pairs. The 6 pairs of solid elements, whose values rest on estimated surface energies, were 0.27 J/m² off (root mean square), but the 24 of a metal on a carbide, nitride or boride, mostly measured as liquid drops and then raised by 28% (the median by which the solid metals' calculated surface energies exceed their liquids' measured surface tensions), were 1.3 J/m² too high on average, and their differences hardly beat predicting none (1.15 against 1.26 J/m²). The work functions of 41 faces, nearly all of elements, were 0.31 eV off, and 0.11 eV too low on average. Works between other compounds, and the distance, are unchecked. About a fifth of the library was added after this comparison: most of its magnets, ordered alloys and semimetals, every crystal of over 24 atoms, and those with Pr, Nd or a noble gas.", "properties": {"work of separation": {"bar": "missed, with an error in a change of 1.18 J/m², against a bar of 0.45 and 1.44 for predicting no change", "least_change_taken_as_resolved": "1.45 J/m²"}, "contact potential": {"bar": "missed, with an error in a change of 0.41 eV, against a bar of 0.30 and 0.82 for predicting no change", "least_change_taken_as_resolved": "0.45 eV"}}}, "warnings": ["Nothing tests whether the two crystals would react, or whether this interface could be grown. Other faces, endings or oxygen contents can give very different values."], "caution": "Some of these results are doubtful; see the notes after them.", "substrate": {"formula": "Sb2Te", "space_group": "P-3m1", "lattice_lengths_A": [4.316, 4.316, 17.768], "face": "(0001)", "cells_in_the_ending": 1, "outer_planes_before_relaxing": "Te, Sb at 1.7 Å", "bare_work_function_eV": 4.4}, "film": {"formula": "Ta2C", "space_group": "P-3m1", "lattice_lengths_A": [3.103, 3.103, 4.935], "face": "(0001)", "cells_in_the_ending": 1, "outer_planes_before_relaxing": "Ta, C at 1.3 Å, Ta at 2.5 Å", "bare_work_function_eV": 5.04}, "fit": "13 cells of Ta₂C(0001) on 7 of Sb₂Te(0001), with [2-750] along [5-4-10], in 112.9 Å² and 180 atoms; the film is strained by +2.1% and +2.1% in the plane and −1.2% along its normal", "values": {"work_of_separation_J_per_m2": 2.24, "shortest_distance_across_A": 2.73, "contact_potential_eV": 0.65}, "standard_errors": {}, "definitions": {"work_of_separation_J_per_m2": "The energy to part the interface into two relaxed slabs, with the film still strained.", "shortest_distance_across_A": "The shortest distance between an atom of the substrate and one of the film.", "contact_potential_eV": "The film's work function less the substrate's, on the bare faces that join."}, "search": ["the learned potential PET-MAD, with D3's dispersion, relaxed 32 placings of 2 pairs of endings, and has a work of separation of 2.52 J/m² for this one", "Sb₂Te ends, before relaxing and in one cell of its face, in Te, Sb at 1.7 Å", "Ta₂C ends, before relaxing and in one cell of its face, in Ta, C at 1.3 Å, Ta at 2.5 Å"], "other_endings": ["in the same DFT with Sb₂Te ending in Sb, Sb at 1.5 Å, which ranks 0.28 J/m² behind: contact potential +0.70 eV and work of separation 1.96 J/m²"], "bonding": "shortest distance across 2.73 Å (Ta–Te, the film's atom first); contacts within 1.17 times their covalent radii and 0.7 Å of both atoms' shortest: Ta–Te 18.6 per nm² at 2.73–3.33 Å, Ta–Sb 2.7 per nm² at 2.88–2.89 Å", "structure": {"cell_A": [[-2.158, 11.213, 0.0], [-8.631, -7.475, 0.0], [0.0, 0.0, 43.2]], "symbols": "Sb Sb Sb Sb Te Sb Te Sb Te Sb Sb Sb Sb Te Sb Te Sb Te Sb Sb Sb Sb Te Sb Te Sb Te Sb Sb Sb Sb Te Sb Te Sb Te Sb Sb Sb Sb Te Sb Te Sb Te Sb Sb Sb Sb Te Sb Te Sb Te Sb Sb Sb Sb Te Sb Te Sb Te Ta C Ta Ta C Ta Ta C Ta Ta C Ta Ta C Ta Ta C Ta Ta C Ta Ta C Ta Ta C Ta Ta C Ta Ta C Ta Ta C Ta Ta C Ta Ta C Ta Ta C Ta Ta C Ta Ta C Ta Ta C Ta Ta C Ta Ta C Ta Ta C Ta Ta C Ta Ta C Ta Ta C Ta Ta C Ta Ta C Ta Ta C Ta Ta C Ta Ta C Ta Ta C Ta Ta C Ta Ta C Ta Ta C Ta Ta C Ta Ta C Ta Ta C Ta Ta C Ta Ta C Ta Ta C Ta", "substrate_atoms": 63, "positions_from_the_learned_potential_A": [[-6.47, -3.73, 6.71], [-6.47, -1.24, 8.23], [-4.32, -2.49, 10.53], [-6.47, -3.74, 12.04], [-6.47, -1.25, 14.59], [-4.32, -2.49, 16.29], [-6.47, -3.73, 18.37], [-6.48, -1.23, 22.12], [-3.59, -3.02, 22.21], [-8.63, 0.0, 6.71], [-8.63, 2.5, 8.23], [-6.48, 1.24, 10.53], [-8.63, 0.0, 12.04], [-8.63, 2.49, 14.59], [-6.47, 1.25, 16.29], [-8.64, -0.01, 18.36], [-8.63, 2.44, 19.93], [-6.39, 2.16, 22.21], [-4.31, 0.0, 6.71], [-4.31, 2.5, 8.23], [-2.16, 1.24, 10.53], [-4.32, 0.0, 12.04], [-4.32, 2.49, 14.59], [-2.16, 1.25, 16.29], [-4.32, 0.01, 18.38], [-4.12, 2.46, 20.09], [-2.04, 1.12, 22.06], [-6.47, 3.74, 6.71], [-6.47, 6.24, 8.23], [-4.32, 4.98, 10.53], [-6.47, 3.74, 12.04], [-6.47, 6.23, 14.59], [-4.32, 4.98, 16.29], [-6.46, 3.7, 18.23], [-6.62, 6.08, 20.09], [-4.31, 4.99, 22.14], [-10.78, 3.74, 6.71], [-8.63, -4.98, 8.23], [-8.64, 4.98, 10.53], [0.0, 0.0, 12.04], [-8.63, -4.98, 14.59], [-8.63, 4.98, 16.29], [-2.16, 11.21, 18.21], [-8.59, -4.95, 19.93], [-8.89, 4.9, 22.08], [-2.15, 3.74, 6.71], [-2.15, 6.24, 8.23], [-8.64, -2.49, 10.53], [-2.16, 3.74, 12.04], [-2.16, 6.23, 14.59], [-8.63, -2.49, 16.29], [-2.14, 3.78, 18.24], [-2.22, 6.42, 20.09], [-9.45, -2.86, 22.21], [-4.31, 7.48, 6.71], [-2.15, -1.24, 8.23], [-2.16, 8.72, 10.53], [-4.32, 7.48, 12.04], [-2.16, -1.25, 14.59], [-2.16, 8.72, 16.29], [-4.38, 7.46, 18.26], [-2.21, -1.22, 19.94], [-2.11, 8.92, 22.07], [-4.32, 5.0, 36.49], [-4.15, 6.82, 35.26], [-2.65, 5.77, 34.06], [-4.32, 5.0, 31.65], [-4.15, 6.82, 30.42], [-2.66, 5.76, 29.2], [-4.31, 4.99, 26.75], [-4.15, 6.81, 25.51], [-2.61, 5.72, 24.33], [-6.14, 2.41, 36.49], [-5.97, 4.23, 35.26], [-4.48, 3.18, 34.06], [-6.14, 2.41, 31.65], [-5.98, 4.23, 30.42], [-4.48, 3.18, 29.2], [-6.13, 2.41, 26.79], [-5.97, 4.23, 25.51], [-4.54, 3.16, 24.33], [-2.99, 2.13, 36.49], [-2.82, 3.95, 35.26], [-1.32, 2.89, 34.06], [-2.99, 2.12, 31.65], [-2.82, 3.94, 30.42], [-1.33, 2.89, 29.2], [-3.0, 2.13, 26.76], [-2.82, 3.94, 25.51], [-1.33, 2.87, 24.36], [-7.97, -0.17, 36.49], [-7.8, 1.65, 35.26], [-6.3, 0.59, 34.06], [-7.97, -0.18, 31.65], [-7.8, 1.64, 30.42], [-6.31, 0.59, 29.2], [-7.97, -0.17, 26.82], [-7.79, 1.66, 25.58], [-6.31, 0.54, 24.41], [-4.81, -0.46, 36.49], [-4.65, 1.36, 35.26], [-3.15, 0.3, 34.06], [-4.82, -0.47, 31.65], [-4.65, 1.36, 30.42], [-3.16, 0.3, 29.2], [-4.8, -0.47, 26.82], [-4.65, 1.34, 25.57], [-3.16, 0.27, 24.42], [-1.66, -0.75, 36.49], [-1.49, 1.07, 35.26], [-8.63, -7.46, 34.06], [-1.66, -0.75, 31.65], [-1.5, 1.07, 30.42], [-8.63, -7.46, 29.2], [-1.63, -0.78, 26.77], [-1.5, 1.03, 25.55], [-8.63, -7.47, 24.24], [-1.16, 4.71, 36.49], [-9.63, -0.94, 35.26], [-8.13, -2.0, 34.06], [-1.16, 4.71, 31.65], [-9.63, -0.94, 30.42], [-8.14, -2.0, 29.2], [-1.17, 4.71, 26.79], [-9.62, -0.94, 25.57], [-8.09, -1.98, 24.41], [-6.64, -3.05, 36.49], [-6.47, -1.23, 35.26], [-4.98, -2.28, 34.06], [-6.64, -3.05, 31.65], [-6.48, -1.23, 30.42], [-4.98, -2.29, 29.2], [-6.65, -3.06, 26.82], [-6.47, -1.23, 25.66], [-5.02, -2.27, 24.41], [-5.64, 7.88, 36.49], [-3.32, -1.52, 35.26], [-3.98, 8.64, 34.06], [-5.65, 7.87, 31.65], [-3.32, -1.52, 30.42], [-3.99, 8.64, 29.2], [-5.64, 7.86, 26.79], [-3.31, -1.54, 25.58], [-3.97, 8.65, 24.36], [-2.49, 7.59, 36.49], [-2.32, 9.41, 35.26], [-9.46, 0.88, 34.06], [-2.49, 7.58, 31.65], [-2.33, 9.41, 30.42], [-9.46, 0.88, 29.2], [-2.5, 7.57, 26.76], [-2.29, 9.41, 25.55], [-9.43, 0.88, 24.42], [-8.47, -5.64, 36.49], [-8.3, -3.82, 35.26], [-6.8, -4.87, 34.06], [-8.47, -5.64, 31.65], [-8.3, -3.82, 30.42], [-6.81, -4.87, 29.2], [-8.49, -5.66, 26.77], [-8.32, -3.82, 25.58], [-6.83, -4.85, 24.42], [-7.47, 5.29, 36.49], [-5.14, -4.1, 35.26], [-5.81, 6.05, 34.06], [-7.47, 5.28, 31.65], [-5.15, -4.11, 30.42], [-5.81, 6.05, 29.2], [-7.45, 5.28, 26.76], [-5.16, -4.1, 25.57], [-5.79, 6.11, 24.33], [-9.3, 2.7, 36.49], [-9.13, 4.52, 35.26], [-7.63, 3.47, 34.06], [-9.3, 2.7, 31.65], [-9.13, 4.52, 30.42], [-7.64, 3.46, 29.2], [-9.3, 2.72, 26.77], [-9.16, 4.54, 25.55], [-7.65, 3.47, 24.36]], "relaxed_positions_A": [[-6.47, -3.73, 6.71], [-6.47, -1.24, 8.23], [-4.32, -2.49, 10.53], [-6.47, -3.74, 12.04], [-6.47, -1.25, 14.59], [-4.32, -2.49, 16.29], [-6.42, -3.71, 18.42], [-6.46, -1.23, 22.18], [-3.6, -2.96, 22.18], [-8.63, 0.0, 6.71], [-8.63, 2.5, 8.23], [-6.48, 1.24, 10.53], [-8.63, 0.0, 12.04], [-8.63, 2.49, 14.59], [-6.47, 1.25, 16.29], [-8.64, -0.06, 18.4], [-8.64, 2.39, 19.88], [-6.47, 2.12, 22.18], [-4.31, 0.0, 6.71], [-4.31, 2.5, 8.23], [-2.16, 1.24, 10.53], [-4.32, 0.0, 12.04], [-4.32, 2.49, 14.59], [-2.16, 1.25, 16.29], [-4.36, 0.04, 18.4], [-4.15, 2.53, 20.25], [-2.13, 1.12, 22.03], [-6.47, 3.74, 6.71], [-6.47, 6.24, 8.23], [-4.32, 4.98, 10.53], [-6.47, 3.74, 12.04], [-6.47, 6.23, 14.59], [-4.32, 4.98, 16.29], [-6.43, 3.7, 18.2], [-6.61, 5.99, 20.21], [-4.33, 5.0, 22.18], [-10.78, 3.74, 6.71], [-8.63, -4.98, 8.23], [-8.64, 4.98, 10.53], [0.0, 0.0, 12.04], [-8.63, -4.98, 14.59], [-8.63, 4.98, 16.29], [-2.15, 11.21, 18.15], [-8.56, -4.9, 19.88], [-8.94, 4.91, 22.1], [-2.15, 3.74, 6.71], [-2.15, 6.24, 8.23], [-8.64, -2.49, 10.53], [-2.16, 3.74, 12.04], [-2.16, 6.23, 14.59], [-8.63, -2.49, 16.29], [-2.13, 3.79, 18.21], [-2.29, 6.38, 20.2], [-9.39, -2.88, 22.18], [-4.31, 7.48, 6.71], [-2.15, -1.24, 8.23], [-2.16, 8.72, 10.53], [-4.32, 7.48, 12.04], [-2.16, -1.25, 14.59], [-2.16, 8.72, 16.29], [-4.38, 7.46, 18.22], [-2.24, -1.18, 19.88], [-2.08, 8.85, 22.05], [-4.31, 5.0, 36.54], [-4.14, 6.82, 35.32], [-2.65, 5.77, 34.12], [-4.31, 5.0, 31.7], [-4.15, 6.82, 30.48], [-2.65, 5.76, 29.25], [-4.31, 4.99, 26.79], [-4.15, 6.81, 25.56], [-2.62, 5.75, 24.36], [-6.14, 2.41, 36.54], [-5.97, 4.23, 35.32], [-4.47, 3.18, 34.12], [-6.14, 2.41, 31.7], [-5.97, 4.23, 30.48], [-4.48, 3.18, 29.25], [-6.13, 2.41, 26.82], [-5.96, 4.22, 25.56], [-4.51, 3.15, 24.37], [-2.98, 2.12, 36.54], [-2.81, 3.95, 35.32], [-1.32, 2.89, 34.12], [-2.98, 2.12, 31.7], [-2.82, 3.94, 30.48], [-1.32, 2.89, 29.25], [-2.98, 2.13, 26.81], [-2.82, 3.95, 25.56], [-1.32, 2.87, 24.35], [-7.96, -0.18, 36.54], [-7.79, 1.65, 35.32], [-6.3, 0.59, 34.12], [-7.96, -0.18, 31.7], [-7.8, 1.64, 30.48], [-6.3, 0.59, 29.25], [-7.97, -0.17, 26.85], [-7.8, 1.65, 25.63], [-6.3, 0.57, 24.43], [-4.81, -0.46, 36.54], [-4.64, 1.36, 35.32], [-3.14, 0.3, 34.12], [-4.81, -0.47, 31.7], [-4.64, 1.35, 30.48], [-3.15, 0.3, 29.25], [-4.79, -0.47, 26.85], [-4.63, 1.34, 25.62], [-3.15, 0.29, 24.43], [-1.65, -0.75, 36.54], [-1.49, 1.07, 35.32], [-8.62, -7.46, 34.12], [-1.66, -0.75, 31.7], [-1.49, 1.07, 30.48], [-8.63, -7.46, 29.25], [-1.64, -0.78, 26.82], [-1.5, 1.04, 25.59], [-8.62, -7.47, 24.33], [-1.16, 4.71, 36.54], [-9.62, -0.94, 35.32], [-8.12, -2.0, 34.12], [-1.16, 4.71, 31.7], [-9.62, -0.95, 30.48], [-8.13, -2.0, 29.25], [-1.16, 4.71, 26.82], [-9.62, -0.93, 25.62], [-8.12, -1.99, 24.42], [-6.63, -3.05, 36.54], [-6.46, -1.23, 35.32], [-4.97, -2.28, 34.12], [-6.64, -3.05, 31.7], [-6.47, -1.23, 30.48], [-4.98, -2.29, 29.25], [-6.65, -3.07, 26.85], [-6.47, -1.23, 25.66], [-5.0, -2.29, 24.43], [-5.64, 7.87, 36.54], [-3.31, -1.52, 35.32], [-3.97, 8.64, 34.12], [-5.64, 7.87, 31.7], [-3.32, -1.52, 30.48], [-3.98, 8.64, 29.25], [-5.64, 7.86, 26.82], [-3.3, -1.53, 25.62], [-3.97, 8.65, 24.36], [-2.48, 7.59, 36.54], [-2.32, 9.41, 35.32], [-9.45, 0.88, 34.12], [-2.49, 7.58, 31.7], [-2.32, 9.4, 30.48], [-9.46, 0.88, 29.25], [-2.5, 7.57, 26.81], [-2.29, 9.4, 25.6], [-9.44, 0.88, 24.43], [-8.46, -5.64, 36.54], [-8.29, -3.82, 35.32], [-6.8, -4.87, 34.12], [-8.46, -5.64, 31.7], [-8.3, -3.82, 30.48], [-6.8, -4.87, 29.25], [-8.49, -5.65, 26.82], [-8.31, -3.83, 25.62], [-6.82, -4.87, 24.44], [-7.46, 5.29, 36.54], [-5.14, -4.1, 35.32], [-5.8, 6.05, 34.12], [-7.47, 5.28, 31.7], [-5.14, -4.11, 30.48], [-5.81, 6.05, 29.25], [-7.45, 5.27, 26.81], [-5.16, -4.12, 25.63], [-5.81, 6.08, 24.37], [-9.29, 2.7, 36.54], [-9.12, 4.52, 35.32], [-7.63, 3.47, 34.12], [-9.29, 2.7, 31.7], [-9.13, 4.52, 30.48], [-7.63, 3.46, 29.25], [-9.29, 2.71, 26.82], [-9.15, 4.53, 25.6], [-7.65, 3.47, 24.37]], "largest_force_eV_per_A": 0.045}, "notes_on_the_results": {"known_limit": "The crystals have begun to react or mix, which the values include, where atoms have lost at least half of their shortest bonds to their own crystal and are bonded to the other: 1 Sb of Sb₂Te (from Te to Ta). Where a line on other endings gives only their values, their warnings weren't printed. Such an ending may have a field, charge in its bands, next to no gap or rearranged atoms, as about half of those in a test of junctions did.", "warnings": ["The interface has rearranged, moving an atom of Sb in Sb₂Te by 2.0 Å. The work includes that, and another search could end elsewhere."]}, "run_times": ["structure search with the learned potential PET-MAD and D3 (180 atoms): 267 s on 16 vCPUs (AMD EPYC).", "r²SCAN+rVV10 relaxation of a slab in our DFT code, 5 runs (63 to 180 atoms): 36 to 546 s each on 16 vCPUs (AMD EPYC, Intel Xeon).", "r²SCAN+rVV10 single point of a slab in our DFT code, 2 runs (180 atoms): 266 to 414 s each on 60 vCPUs (AMD EPYC).", "r²SCAN+rVV10 single point of a slab in our DFT code, 3 runs (63 to 117 atoms): 42 to 147 s each on 16 vCPUs (AMD EPYC)."]}